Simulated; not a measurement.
{"formula": "KLiSeO3·2H2O", "space_group": "P1", "property": "Bader charges", "method": {"name": "r²SCAN, with Bader's analysis of the density", "program": "our DFT code", "known_error": "In our tests on over 100 crystals, our DFT code's and VASP's mean charges of an element differed by 0.01 e in the median, and by about 0.3 e at most, in perchlorates, where our DFT code's match a calculation with all the electrons."}, "notes": ["Sites are numbered by element in the order of the structure's list, and are given only where an element's atoms differ by 0.05 e or more.", "A Bader charge is not an oxidation state: in a salt it's usually smaller, and in an alloy it also counts how the atoms share the space.", "Our own script averages the atoms' charges, and gives any maximum of the density on a bond between two like atoms of a non-metal or metalloid to those atoms.", "The remaining notes are on the crystal's structure and ground state.", "The gap in r²SCAN is typically 20 to 30% too narrow, by our tests."], "values": {"mean_charges_e": {"K": 0.89, "Li": 0.9, "H": 0.63, "Se": 2.0, "O": -1.26}, "charges_of_unlike_sites_e": {"O1": -1.23, "O2": -1.23, "O3": -1.19, "O4": -1.33, "O5": -1.31}, "mean_basin_volumes_Å3": {"K": 21.4, "Li": 3.0, "H": 1.7, "Se": 18.2, "O": 18.6}}, "structure": {"cell": {"a": 4.567, "b": 5.741, "c": 6.188, "alpha": 68.04, "beta": 75.42, "gamma": 87.83}, "sites": [["K", "1a", 0, 0, 0], ["Li", "1a", 0.3081, 0.2144, 0.4127], ["H", "1a", 0.3908, 0.4469, -0.001], ["H", "1a", 0.6971, 0.2565, 0.6146], ["H", "1a", 0.7358, 0.4513, 0.0047], ["H", "1a", 0.7281, 0.004, 0.5885], ["Se", "1a", 0.2302, 0.6504, 0.5754], ["O", "1a", 0.0413, 0.4329, 0.5294], ["O", "1a", 0.0635, 0.922, 0.454], ["O", "1a", 0.0977, 0.5788, 0.8779], ["O", "1a", 0.5399, 0.3514, 0.0843], ["O", "1a", 0.5701, 0.1072, 0.6443]], "relaxed_in": "r²SCAN", "starting_structure": "a calculated one from the Alexandria database"}, "ground_state": {"method": "r²SCAN", "program": "our DFT code", "energy_above_hull_meV_per_atom": 7, "magnetic_order": "none"}, "notes_on_the_results": {"notes": ["The basins leave out 2% of the cell, where the density is under 0.001 electrons per bohr³."]}, "run_times": {"this_property": ["Our DFT code, r²SCAN single point with Bader charges (12 atoms, 280 k-points): 9 s on 16 vCPUs (Intel Xeon)."]}}